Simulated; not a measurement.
{"formula": "Na3ZnIn3Cl8", "space_group": "R-3m", "property": "spin–orbit splittings at the band edges", "method": {"name": "r²SCAN with spin–orbit coupling", "program": "dft", "known_error": "In our tests on 11 semiconductors with no atom heavier than tellurium, r²SCAN's split-off energies were typically 5% under the measured ones (in Carrier and Wei, arXiv:cond-mat/0403409), while its gaps are usually too narrow, and its spin splittings have had only one test against measurement (Sakano et al., arXiv:1205.3005)."}, "notes": ["The bands, and so the gap, were made self-consistent with spin–orbit coupling, with no atom moved.", "The crystal has an inversion, which with time reversal keeps every level twofold, so no band's spins are split.", "Coordinates of k are in the reciprocal axes of the conventional cell.", "The remaining notes are on the crystal's structure and ground state.", "The gap of a halide in r²SCAN+rVV10 is typically 25 to 35% too narrow, by our tests."], "structure": {"cell": {"a": 7.88, "c": 22.261}, "sites": [["Na", "9d", 0.5, 0, 0.5], ["Zn", "3b", 0, 0, 0.5], ["In", "9e", 0.5, 0, 0], ["Cl", "6c", 0, 0, 0.2359], ["Cl", "18h", 0.15, 0.85, 0.5639]], "relaxed_in": "r²SCAN+rVV10", "starting_structure": "a calculated one from the Alexandria database"}, "values": {"r²SCAN_gap_without_the_coupling_eV": 2.58, "r²SCAN_gap_with_the_coupling_eV": 2.56, "valence_top_at": "zone-boundary point k = (0, 0, 1.5)", "conduction_bottom_at": "Γ", "valence_spin_splitting_meV": 0, "valence_spin_splitting_coefficient_α_eV_Å": 0, "conduction_spin_splitting_meV": 0, "conduction_spin_splitting_coefficient_α_eV_Å": 0}, "ground_state": {"method": "r²SCAN+rVV10", "program": "dft", "energy_above_hull_meV_per_atom": 67, "magnetic_order": "none"}, "notes_on_the_results": {"notes": ["Without the coupling, the valence edge at the zone-boundary point k = (0, 0, 1.5) has three levels within 120 meV. With it, the second pair of levels there lies 118 meV lower than the first, and the third 121 meV lower. The closest fit to one threefold level has a split-off energy of 3.4 meV. That doesn't count as a value, since unrelated levels can fit so small an energy by chance.", "Without the coupling, the conduction edge isn't a threefold level that lies clear of the other bands, so it gets no split-off energy."]}, "run_times": {"this_property": ["r²SCAN single point, 2 runs (15 atoms): 6 s (25 k-points) and 16 s (100 k-points) on 4 vCPUs (Intel Xeon).", "r²SCAN single point with band energies (15 atoms, 25 k-points, bands at 38 k-points): 13 s on 16 vCPUs (Intel Xeon).", "r²SCAN single point with band energies (15 atoms, 25 k-points, bands at 6 k-points): 7 s on 4 vCPUs (Intel Xeon).", "r²SCAN+SOC single point with band energies (15 atoms, 25 k-points, with a search for the band edges over many further k-points): 17 s on 16 vCPUs (Intel Xeon).", "Together these used 9.9 vCPU-minutes."]}}